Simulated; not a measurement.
{"formula": "La2AuAs", "space_group": "Cmcm", "property": "plasma frequency and Fermi velocity", "method": {"name": "r²SCAN+rVV10", "program": "The DFT code and BoltzTraP2 26.3.1", "known_error": "In our tests on 28 metals, its plasma frequencies missed the measured ones by 13% in the median and were mostly too high, most of all in the magnets Fe and FeSn, at 1.7 and 2.6 times the measured."}, "notes": ["BoltzTraP2 interpolated the bands from 440 irreducible k-points. The sums over the Fermi surface are at 300 K, without spin–orbit coupling. The plasma frequency is Drude's, unscreened. All electrons are taken to have one mean free path λ, which isn't calculated. Correlations that make electrons heavier are left out."], "structure": {"cell": {"a": 4.188, "b": 24.567, "c": 4.444}, "sites": [["La", "4c", 0, 0.0668, 0.25], ["La", "4c", 0, 0.3119, 0.25], ["Au", "4c", 0, 0.4584, 0.25], ["As", "4c", 0, 0.1881, 0.25]], "relaxed_in": "r²SCAN+rVV10", "starting_structure": "a calculated one from the Alexandria database"}, "values": {"plasma_frequency_eV": 2.59, "rms_fermi_velocity_1e5_m_per_s": 3.5, "resistivity_times_mean_free_path_1e-16_ohm_m2": 29.0, "lowest_plasma_frequency_eV": 1.13, "highest_plasma_frequency_eV": 3.1, "resistivity_times_mean_free_path_along_best_axis_1e-16_ohm_m2": 19.9, "resistivity_times_mean_free_path_along_worst_axis_1e-16_ohm_m2": 99.5}, "ground_state": {"method": "r²SCAN+rVV10", "program": "dft", "energy_above_hull_meV_per_atom": 44, "magnetic_order": "none"}, "notes_on_the_results": {"notes": ["The plasma frequency is 3.10 eV along c, 3.04 along a and 1.13 along b, with a root mean square of 2.59. On their own k-mesh, these sums have 0.60 states per eV and atom at the Fermi level.", "The resistivity times λ is 19.9 × 10⁻¹⁶ Ω m² along c, 23.2 along a and 99.5 along b, with a harmonic mean of 29.0."]}, "run_times": {"this_property": ["r²SCAN+rVV10 single point with band energies, 5 runs (8 atoms, 200 k-points): from 13 s (bands at 85 k-points) to 24 s (bands at 320 k-points) on 16 vCPUs (AMD EPYC), summing to 94 s.", "BoltzTraP2, band interpolation and Boltzmann transport, 3 runs (8 atoms): from 5 s (5 bands, 85 irreducible k-points) to 6 s (6 bands, 440 irreducible k-points) on 4 vCPUs (AMD EPYC), summing to 16 s.", "Together these used 26 vCPU-minutes."]}}